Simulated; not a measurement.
{"formula": "Ag2CdSnSe4", "space_group": "I-42m", "property": "Bader charges", "method": {"name": "r²SCAN+rVV10, with Bader's analysis of the density", "program": "our DFT code", "known_error": "In our tests on over 100 crystals, our DFT code's and VASP's mean charges of an element differed by 0.01 e in the median, and by about 0.3 e at most, in perchlorates, where our DFT code's match a calculation with all the electrons."}, "notes": ["A Bader charge is not an oxidation state: in a salt it's usually smaller, and in an alloy it also counts how the atoms share the space.", "Our own script averages the atoms' charges, and gives any maximum of the density on a bond between two like atoms of a non-metal or metalloid to those atoms.", "The values leave out spin–orbit coupling.", "The remaining notes are on the crystal's structure and ground state.", "The ground state's two gaps alone don't show whether spin–orbit coupling has inverted the bands.", "r²SCAN+rVV10 puts Cu's and Ag's filled d levels too high, so such a compound's gap is typically 0.6 to 1.1 eV too narrow, and can close."], "caution": "The crystal's structure or ground state is in some doubt; see the notes after the results.", "structure": {"cell": {"a": 5.971, "c": 12.358}, "sites": [["Ag", "4d", 0, 0.5, 0.25], ["Cd", "2a", 0, 0, 0], ["Sn", "2b", 0, 0, 0.5], ["Se", "8i", 0.2422, 0.2422, 0.376]], "relaxed_in": "r²SCAN+rVV10", "starting_structure": "a calculated one from the Open Quantum Materials Database"}, "values": {"mean_charges_e": {"Ag": 0.32, "Cd": 0.81, "Sn": 1.28, "Se": -0.69}, "mean_basin_volumes_Å3": {"Ag": 23.7, "Cd": 22.3, "Sn": 21.8, "Se": 32.2}}, "ground_state": {"method": "r²SCAN+rVV10", "program": "our DFT code", "energy_above_hull_meV_per_atom": 14, "magnetic_order": "none"}, "notes_on_the_results": {"notes": ["The remaining notes are on the crystal's structure and ground state.", "Learned potentials relaxed some other structures of this formula and put them higher, and DFT didn't calculate them, so one may still be lower."]}, "run_times": {"this_property": ["Our DFT code, r²SCAN+rVV10 single point with Bader charges (8 atoms, 200 k-points): 24 s on 4 vCPUs (AMD EPYC)."]}}